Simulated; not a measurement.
{"film": "amorphous In–Ga oxide (In:Ga = 1:1)", "defect": "a proton", "series": "Protons in whole cells of amorphous In–Ga–Zn oxides, from film to film", "method": "Plane-wave PAW DFT in our DFT code, at the one k-point (¼, ¼, ¼) and at the film's own fixed lattice. r²SCAN found the structures, with the middle of a smooth cutoff at 330 eV in the searches and then at 540 eV. HSE06, DD-PBE0 and HISS are single points at those structures, at 510 eV. DD-PBE0 has 1/ε∞ = 0.275 of exact exchange, by the film's calculated ε∞, and HISS is a double range-separated hybrid. An even number of electrons was relaxed without spin, and then tested for a lower magnetic state in r²SCAN, but not in the hybrids. \"HSE06, relaxed\" has each structure converged again in HSE06. The search alone was at the k-point (½, ½, ½). A site is named by the metals about its O in the perfect film. The proton was relaxed from three starts on every O, and from more on the lower ones, with no anneal of the film. The hydride was relaxed in holes throughout the cell, and again about the lowest. A minimum or a hop wasn't kept if its atoms that move over 0.5 Å are 20 or more, and form a chain across the cell, and so join their own images. A glass can relax for good when it's disturbed. So at low or limiting minima the defect was undone and the film relaxed, and any gain of over 0.05 eV was added back there, and at each minimum that is nearer to that film than to the first. That test can miss a gain, so a low site may still owe some of its depth to one. It can also find a gain that a form hadn't taken, which puts that form too high. H⁻ was also searched at a few single sites of the same cell, at (¼, ¼, ¼) and with its hops. The lowest of those forms count too where, after tests for a chain and for a gain, they lie clearly under the others in r²SCAN or in a hybrid's single point. At −1, H was also searched throughout the cell as a hydroxyl beside two electrons that metals trap, mostly by drawing two metals together as the O between them made way. That search was at (¼, ¼, ¼), and passed over any form whose undoing left the glass itself lower. Each such form has its own correction for images. It had no hops, so how fast it arises is unknown. The table's energies are r²SCAN single points at 540 eV on the search's structures. An O's lowest minimum may also be one that the search for hops came upon, and the low sites were searched hardest. The cell's lowest were relaxed again at 540 eV. A linear fit of ours, of the hybrids' energies to interatomic distances, then picked any further minima of charge +1 that a hybrid might put under the lowest, and up to three of those were converged too. One was passed over if it lay in another relaxed film, or if its own or a neighbour's undoing showed a gain in r²SCAN, or by that fit one of over half its depth in a hybrid. No value is the fit's. A formation energy has the Fermi level at the same method's conduction edge, with the atoms at rest, counts O from ½O₂ and H from ½H₂, and has Kumagai and Oba's correction for a charge's images, as the mean over the cell's converged structures at that charge. The level is the Fermi level at which the lowest forms that were found at the two charges tie, wherever they lie in the cell. It's counted from that edge, so one in the gap is negative. Lengths, charges and harmonic wavenumbers are r²SCAN's. In, Ga and Zn count as bonded to O within 2.65, 2.35 and 2.5 Å, and to H within 2.45, 2.2 and 2.25. A bond to O is broken or made if it passes that by 0.15 Å on both sides.", "film's_making": "The film is modelled by 8 cubic, periodic and stoichiometric cells of 180 atoms, with no surface and no hydrogen of their own. A learned potential cooled each from a melt, at 10 K/ps from 1,900 to 700 K, at no pressure. r²SCAN relaxed the cells to zero pressure, though a cube keeps a shear stress of about 1 GPa, and aged them: it put a vacancy (neutral, and +2) or a proton at each O, or a hydride beside each metal atom, relaxed, undid that and relaxed again, and kept any form that was over 0.04 eV lower with no O–O or metal–metal bond. A wider search can still find lower ones. A sputtered or ALD film isn't made so, and its structure may differ.", "known_errors": "In six cells of different compositions, r²SCAN's search for the proton went on with more starts at every O and about 70% more hops, which lowered the lowest site in one, by 0.06 eV. An anneal by a learned potential, of 32 ps at up to 900 K, then led to a deeper site in two, by 0.12 and 0.18 eV (9 and 15% of the long-range barrier), or in all six, by up to 0.5, if changes that span the cell count. None of those cells was of lowered density. Some of a site's depth in a hybrid may be a gain of the film's that r²SCAN lacks. The remaining tests were of defects at single sites in such films. Forms in five compositions were relaxed again in cells eight times as large, in r²SCAN at the lower cutoff and with no new search. Some bare vacancies then gave their electrons to the band, and fell by 0.4 to 1.5 eV (30% of r²SCAN's gap or more), so the small cell can hold forms that a film wouldn't. They were all three neutral ones whose filled level lay within 0.3 eV of the conduction edge, three of 13 from there to 0.7, and seven of nine at +1 within 0.6, but none of 13 deeper forms. With electrons kept at the defect, 39 levels moved by 0.05 eV (root mean square; 4% of that gap), and 81 formation energies by 0.06, but 20 others, in which more than five atoms move over 0.5 Å, by 0.18 (15%). At the same structures, 16 r²SCAN levels differed in VASP by 0.04 eV, and 40 formation energies by 0.07 (root mean squares; 3 and 5% of the gap). From each method's conduction edge, 29 levels lay on average 0.57 eV higher in r²SCAN than in the RPA with G₀W₀'s edge, and 0.40 higher in HSE06 (19 and 14% of G₀W₀'s gap). DD-PBE0's and HISS's differed from the RPA's by 2 and 5% of it (root mean squares), though their gaps are 17% wider. Those tests were made before the hydroxyl was searched at −1. With about twice the starts its energy stayed within 0.05 eV at 17 of 24 sites, fell at six, by up to 0.3 eV (about 25% of r²SCAN's gap), and rose at one, by 0.4. A site then also starts from the whole cell's other minima, which lowered about one in eight, by a median of 0.3 eV and up to 1.2. Others may be missed by as much. In cells eight times as large, 20 forms with two electrons trapped beside one H were relaxed again too. Five of the nine whose filled level lay over r²SCAN's conduction edge or within 0.3 eV of it gave them to the band, but none of 11 deeper ones. With their electrons kept, their levels moved by 0.05 eV (root mean square; 3% of r²SCAN's gap). With the hydroxyl, 13 r²SCAN levels differed in VASP by 0.02 eV (2% of the gap), and 11 lay on average 0.57 eV over the RPA's, HSE06's 0.36 over, DD-PBE0's 0.04 under and HISS's 0.06 over (19, 12, 1 and 2% of G₀W₀'s gap). The correction for images puts its whole charge at the H, which by a model of two point charges lowers its level by about 0.02 eV.", "lab_check": "We found no measured thermodynamic level or formation energy of this defect in an amorphous film, so those and their trends with composition are unchecked. r²SCAN and HSE06 make H a shallow donor in crystalline ZnO, In₂O₃ and β-Ga₂O₃, as H or muonium is observed to be, while DD-PBE0 and HISS put its (+1/−1) level 0.3 eV under β-Ga₂O₃'s conduction edge. In dense amorphous InGaZnO₄ each method makes the lowest H⁺ stabler than the lowest H⁻ up to the conduction edge, in all eight cells, and in HSE06 no neutral atom was stable at any of 58 sites, as measured carriers and muons imply. A hydroxyl beside two trapped electrons, which was searched after that check, is stabler than the cell's lowest H⁺ at the edge in one of them in DD-PBE0 and HISS, and in none in r²SCAN or HSE06. With no bar set, H⁻'s filled level there (at the 50 or so sites where it stood out from the valence band) was on average 27% shallower in HSE06 than a measured state that grows with H but may be OH's, and 3 to 6% deeper in HISS and DD-PBE0. Five of hydrogen's harmonic wavenumbers in crystalline ZnO and In₂O₃ were 5.3% from measured ones in r²SCAN (root mean square, with the stretches' anharmonicity taken out), which just misses our bar of 5%. HSE06's gap of amorphous InGaZnO₄ is 21% under measured ones, and DD-PBE0's and HISS's are 8 to 9% over.", "cell": {"name": "cell 8", "atoms": "In36 Ga36 O108", "side_Å": 13.16, "film's_density_g/cm³": 6.02, "defects_per_cm³": "4e+20"}, "table_in_r²SCAN": {"columns": "the O and its metals; and at its lowest minimum, H's distances to that O and to the next in Å, the furthest move of an atom of the film in Å, and the energy. Energies are in eV, over the table's lowest.", "rows": ["72 InGa2 1.012 1.59 0.3 1.27", "73 In2Ga 1.005 1.73 0.7 0.78", "74 InGa2 0.972 2.21 0.5 0.18", "75 In2Ga 1.003 1.63 0.3 0.26", "76 In2Ga 1.019 1.65 0.5 0.73", "77 InGa2 0.968 2.13 0.2 1.21", "78 InGa2 0.971 2.06 0.2 1.41", "79 In2Ga2 1.019 1.58 1.5 1.08", "80 In2Ga 0.973 2.55 0.5 0.74", "81 Ga3 0.996 1.64 0.5 0.73", "82 InGa2 1.029 1.60 0.6 1.27", "83 InGa2 0.997 1.62 0.4 0.41", "84 Ga3 0.969 2.72 1.0 1.27", "85 In2Ga 1.010 1.61 0.5 1.49", "86 InGa2 0.988 1.86 1.3 1.06", "87 In2Ga2 1.010 1.63 0.7 1.00", "88 In3Ga 0.973 1.96 0.3 1.06", "89 In2Ga 0.975 2.53 0.2 1.01", "90 In4 0.976 2.23 0.4 1.56", "91 In2Ga 0.996 1.77 0.6 1.02", "92 InGa2 1.032 1.60 1.1 0.90", "93 InGa2 1.037 1.55 0.3 0.88", "94 In4 1.010 1.66 0.3 1.07", "95 In2Ga 1.019 1.54 0.5 0.62", "96 InGa2 0.970 2.41 0.5 0.43", "97 In3Ga 0.986 1.84 0.8 1.43", "98 InGa2 0.987 1.75 0.8 0.59", "99 InGa2 1.008 1.59 0.9 1.22", "100 In2Ga 1.020 1.55 0.4 0.62", "101 In3Ga 0.997 1.77 0.6 1.00", "102 In3Ga 0.993 1.82 0.5 1.07", "103 In2Ga 1.004 1.80 0.6 0.72", "104 In2Ga2 0.973 2.18 0.6 0.97", "105 InGa2 0.967 2.10 0.6 0.85", "106 Ga2 1.015 1.57 0.4 0.29", "107 In3 0.971 2.08 1.1 0.67", "108 In3Ga 0.972 1.88 0.4 0.99", "109 In2Ga 0.981 2.03 0.5 1.03", "110 In2Ga 1.000 1.64 0.8 0.60", "111 In3Ga 1.002 1.57 1.3 0.38", "112 In3Ga 1.022 1.58 0.7 0.64", "113 In2Ga2 0.994 1.70 0.7 1.46", "114 InGa3 1.025 1.53 0.5 1.30", "115 In3 0.974 2.45 0.5 0.79", "117 In2Ga 0.999 1.81 0.3 0.85", "118 InGa2 0.976 2.38 0.2 1.13", "119 In2Ga 0.996 1.82 0.4 0.79", "120 In2Ga 1.001 1.74 0.4 0.94", "121 InGa2 0.977 2.20 0.3 1.05", "122 InGa2 1.038 1.54 0.3 1.15", "123 In2Ga 0.980 1.83 0.2 0.35", "124 In2Ga 0.997 1.69 1.4 1.24", "125 In3Ga 0.970 2.09 0.6 0.84", "126 In2Ga 0.969 2.26 0.2 0.80", "127 In2Ga2 1.012 1.66 0.5 1.49", "128 In2Ga2 1.037 1.54 0.6 2.17", "129 In2Ga 0.983 1.83 0.6 0.99", "130 In2Ga 0.976 2.53 0.3 0.83", "131 In2Ga2 0.985 1.97 0.7 1.19", "132 In2Ga2 1.009 1.65 0.6 0.61", "133 Ga3 0.977 2.28 0.2 1.64", "134 InGa2 0.975 2.03 0.3 1.60", "135 InGa2 0.970 2.16 1.3 0.73", "136 Ga3 0.977 1.92 0.6 1.17", "137 In2Ga2 1.116 1.31 0.7 0.13", "138 InGa2 0.980 2.21 0.3 0.93", "139 In2Ga 0.984 1.77 0.8 0.61", "140 In3 0.975 2.19 0.2 0.71", "141 In2Ga2 0.999 1.76 0.9 0.89", "142 In4 0.978 1.87 0.6 0.85", "143 Ga3 1.067 1.44 0.5 1.55", "144 In2Ga 1.001 1.80 0.7 0.67", "145 Ga3 0.966 2.30 0.8 1.47", "146 InGa2 0.995 1.68 0.7 0.00", "147 InGa2 0.994 1.78 0.4 0.73", "148 In2Ga2 1.008 1.68 0.9 0.91", "149 InGa2 1.007 1.67 1.4 1.15", "150 In3Ga 0.997 1.68 0.6 1.02", "151 In3Ga 1.036 1.48 0.4 0.45", "152 In4 0.991 1.70 0.6 1.15", "153 In2Ga 0.975 2.34 0.2 1.01", "154 In2Ga 1.043 1.51 0.4 0.42", "156 In2Ga 1.022 1.61 0.4 1.03", "157 In3 0.973 2.28 0.2 1.00", "158 InGa2 0.973 2.29 0.3 0.57", "159 In2Ga2 0.983 1.98 0.5 1.04", "160 InGa3 0.986 1.92 0.5 1.11", "161 InGa2 0.989 1.81 0.6 0.91", "162 In3Ga 0.976 2.23 0.5 1.82", "163 In2Ga 1.000 1.58 0.4 0.66", "164 InGa3 0.971 2.00 0.6 0.69", "165 In3Ga 1.028 1.56 0.8 1.27", "166 In3Ga 0.998 1.66 0.5 1.02", "167 InGa2 1.013 1.64 0.4 1.62", "168 In2Ga 1.009 1.58 0.3 1.06", "169 In2Ga2 1.107 1.26 0.6 0.42", "170 In2Ga 0.983 1.93 0.3 0.94", "171 InGa2 1.048 1.46 0.6 0.40", "172 InGa2 0.977 2.32 0.2 0.99", "173 InGa2 0.985 1.74 0.4 0.93", "174 In3Ga 0.966 2.45 0.6 1.35", "175 In3Ga 0.979 2.06 1.3 1.28", "176 In3Ga 0.983 2.06 1.4 0.65", "177 In3 0.976 1.97 1.3 0.55", "178 In2Ga 1.008 1.68 0.3 0.77", "179 In2Ga 0.977 2.52 0.5 0.96"], "mean_eV": 0.94, "standard_deviation_eV": 0.37, "mean_by_metals_eV": {"In3": "0.74 at 5 sites", "In2Ga": "0.82 at 30 sites", "InGa2": "0.91 at 28 sites", "In3Ga": "1.02 at 16 sites", "In2Ga2": "1.03 at 13 sites", "InGa3": "1.03 at 3 sites", "In4": "1.16 at 4 sites", "Ga3": "1.31 at 6 sites"}}, "O_on_which_no_minimum_was_kept": {"In2Ga2": 1, "In2Ga": 1}, "cell's_gap_eV": {"r²SCAN": 1.48, "HSE06": 2.55, "DD-PBE0": 3.5, "HISS": 3.57, "HSE06, relaxed": 2.63}, "lowest_at_charge_+1": [{"site": "O 146 (InGa2)", "its_metals_in_the_perfect_film_(and_how_many_O_each_has)": "Ga at 1.84 Å (4 O), In at 2.09 Å (5 O), Ga at 2.19 Å (5 O)", "hydrogen_is": "a hydroxyl", "hydrogen": [{"nearest_O_Å": 0.994, "next_O_Å": 1.69, "between_those_O_Å": 2.65, "nearest_O's_metals": "Ga at 1.88 Å (4 O), In at 2.12 Å (6 O)", "Bader_charge_e": 0.63}], "H's_wavenumbers_cm⁻¹": [3109, 1138, 906], "film's_change": {"furthest_move": "O by 0.66 Å", "move_over_0.5_Å": "1 O", "bonds_broken": "1 Ga–O", "bonds_made": "1 In–O and 1 Ga–O"}, "atoms_within_3.5_Å_xyz": "H 0.00 0.00 0.00; O -0.62 0.72 -0.29; O 0.72 -1.27 0.85; O 1.86 1.32 0.48; Ga -1.88 0.31 -1.63; In -0.90 -0.99 2.29; In 0.33 2.61 -0.46; Ga 2.27 -0.42 1.54; O 1.49 -0.95 -2.18; O -2.40 -1.57 0.76; O -1.47 -1.47 -2.14; O -1.84 0.93 2.30; In 2.69 0.57 -1.44; In 1.73 -2.51 -0.80; O -0.92 1.12 -2.96; O 0.60 0.47 3.27; O 3.26 -1.08 0.00; O -3.21 1.17 -0.73", "formation_energy_eV": {"r²SCAN": -1.22, "HSE06": -1.1, "DD-PBE0": -0.73, "HISS": -0.85, "HSE06, relaxed": -1.04}}, {"site": "O 137 (In2Ga2)", "its_metals_in_the_perfect_film_(and_how_many_O_each_has)": "Ga at 1.89 Å (5 O), Ga at 2.09 Å (5 O), In at 2.20 Å (6 O), In at 2.29 Å (6 O)", "hydrogen_is": "a hydroxyl", "hydrogen": [{"nearest_O_Å": 1.116, "next_O_Å": 1.31, "between_those_O_Å": 2.41, "nearest_O's_metals": "Ga at 1.94 Å (5 O), In at 2.22 Å (6 O), In at 2.41 Å (6 O)", "Bader_charge_e": 0.63}], "H's_wavenumbers_cm⁻¹": [1473, 1373, 1024], "film's_change": {"furthest_move": "O by 0.66 Å", "move_over_0.5_Å": "1 O", "bonds_broken": "2 Ga–O", "bonds_made": "1 In–O and 1 Ga–O"}, "atoms_within_3.5_Å_xyz": "H 0.00 0.00 0.00; O 0.46 -0.86 0.55; O -0.73 1.00 -0.43; O 1.75 1.59 0.24; Ga 2.10 -0.14 1.29; In -1.12 -0.70 2.10; Ga -1.93 0.59 -1.72; O 1.26 -0.70 -2.42; In 0.14 2.86 -0.68; In 1.54 -2.27 -1.07; O -2.60 -1.32 0.55; In 2.48 0.82 -1.69; O -1.72 -1.18 -2.35; O 0.36 0.74 3.04; O 3.04 -0.85 -0.25; O -2.10 1.19 2.10", "formation_energy_eV": {"r²SCAN": -1.09, "HSE06": -0.96, "DD-PBE0": -0.58, "HISS": -0.7, "HSE06, relaxed": -0.91}}], "lowest_H⁻_at_charge_−1,_from_146_starts": [{"hydrogen_is": "H on metal", "hydrogen": [{"nearest_O_Å": 2.381, "its_metals": "Ga at 1.67 Å (3 O), In at 1.84 Å (4 O)", "Bader_charge_e": -0.47}], "H's_wavenumbers_cm⁻¹": [1828, 865, 727], "film's_change": {"furthest_move": "O by 1.33 Å", "move_over_0.5_Å": "6 O, 1 In and 2 Ga", "bonds_broken": "3 In–O and 3 Ga–O", "bonds_made": "3 In–O and 2 Ga–O"}, "atoms_within_3.5_Å_xyz": "H 0.00 0.00 0.00; Ga -0.91 -1.03 -0.95; In 0.08 0.96 1.57; O -1.16 0.38 -2.04; O 1.44 -1.97 0.24; Ga 2.57 -0.57 -0.36; O 2.38 0.66 1.06; O -2.00 -1.85 0.26; O 1.89 -0.39 -2.03; O 0.56 -0.60 2.82; O -2.01 0.79 2.04; O -0.58 2.81 0.87; In 0.72 1.17 -2.77; O 1.22 2.63 -1.33; O -0.34 -2.50 -1.95; Ga 1.51 -2.03 2.08", "formation_energy_eV": {"r²SCAN": 1.15, "HSE06": 1.05, "DD-PBE0": 0.63, "HISS": 0.57, "HSE06, relaxed": 0.99}, "notes": ["It came from the search at a single site, whose runs are in that one's record.", "The film doesn't go back once this form is undone, but in r²SCAN stays 0.64 eV over where it began, which could hide a gain of its own."]}, {"hydrogen_is": "H on metal", "hydrogen": [{"nearest_O_Å": 2.357, "its_metals": "Ga at 1.71 Å (4 O), Ga at 2.00 Å (4 O)", "Bader_charge_e": -0.51}], "H's_wavenumbers_cm⁻¹": [1444, 988, 690], "film's_change": {"furthest_move": "Ga by 0.28 Å"}, "atoms_within_3.5_Å_xyz": "H 0.00 0.00 0.00; Ga 1.64 -0.15 0.48; Ga 0.13 1.08 -1.68; O 1.83 1.18 -0.90; O -0.69 -0.45 -2.45; O 1.29 0.50 2.22; O -1.63 1.69 -1.18; O 1.77 -1.98 0.34; O -1.29 -1.97 1.67; In -2.62 1.46 0.69; In -0.06 -3.05 0.34; O -1.51 1.33 2.43; In 0.31 2.39 2.20; Ga -2.49 0.03 -2.14; O -3.26 -0.30 -0.33", "formation_energy_eV": {"r²SCAN": 1.18, "HSE06": 1.1, "DD-PBE0": 0.7, "HISS": 0.8, "HSE06, relaxed": 1.06}}, {"hydrogen_is": "H on metal", "hydrogen": [{"nearest_O_Å": 2.495, "its_metals": "In at 1.89 Å (5 O), In at 2.01 Å (5 O)", "Bader_charge_e": -0.46}], "H's_wavenumbers_cm⁻¹": [1453, 796, 668], "film's_change": {"furthest_move": "O by 0.40 Å"}, "atoms_within_3.5_Å_xyz": "H 0.00 0.00 0.00; In -1.80 0.36 -0.42; In 1.72 -0.55 0.89; O -1.00 -1.03 -2.04; O 1.62 1.51 1.20; O -2.02 -1.69 0.52; O 0.33 -0.58 2.61; O -1.45 1.96 1.24; O 1.35 -2.45 -0.06; In -0.65 -2.74 -0.78; O -1.43 1.99 -1.76; In 0.16 1.66 2.64; O 3.05 -0.47 -0.83; O 1.12 1.76 -2.73", "formation_energy_eV": {"r²SCAN": 1.25, "HSE06": 1.11, "DD-PBE0": 0.7, "HISS": 0.69, "HSE06, relaxed": 1.08}}], "level_(+1/−1)_with_H⁻_alone_at_−1,_from_the_conduction_edge_eV": {"r²SCAN": 1.19, "HSE06": 1.08, "DD-PBE0": 0.68, "HISS": 0.71, "HSE06, relaxed": 1.02}, "methods_agree_on_its_sign": true, "lowest_hydroxyls_beside_two_trapped_electrons_at_charge_−1,_from_376_starts": [{"hydrogen_is": "a hydroxyl", "hydrogen": [{"nearest_O_Å": 0.975, "next_O_Å": 2.19, "between_those_O_Å": 2.95, "nearest_O's_metals": "Ga at 1.90 Å (5 O), Ga at 2.02 Å (3 O)", "Bader_charge_e": 0.62}], "trapped_electrons": {"of_the_highest_filled_level": "Ga with 3 O has 20% (and gains 0.62 e), Ga with 3 O has 19% (and gains 0.59 e)", "closest_of_those_metals": "Ga–Ga at 2.34 Å, against 3.13 in the perfect film"}, "H's_wavenumbers_cm⁻¹": [3599, 954, 599], "film's_change": {"furthest_move": "Ga by 1.38 Å", "move_over_0.5_Å": "3 Ga, 3 O and 2 In", "bonds_broken": "1 In–O and 5 Ga–O", "bonds_made": "2 In–O and 2 Ga–O"}, "atoms_within_3.5_Å_xyz": "H 0.00 0.00 0.00; O 0.77 0.59 -0.08; O -0.52 -1.61 1.39; Ga 1.67 0.22 -1.71; O 0.26 -0.92 -2.28; O -1.68 1.02 1.57; Ga 1.83 0.57 1.64; O -2.60 -1.25 -0.40; Ga -1.31 -2.60 -0.04; O 2.68 -1.02 1.35; O 0.40 -3.15 -0.58; O 0.72 0.55 3.15; In 1.31 -2.62 1.52; In -1.07 -0.57 3.18; Ga -1.21 2.75 1.62; O 2.85 -1.27 -1.46", "formation_energy_eV": {"r²SCAN": 1.01, "HSE06": 0.88, "DD-PBE0": 0.48, "HISS": 0.54, "HSE06, relaxed": 0.84}}, {"hydrogen_is": "a hydroxyl", "hydrogen": [{"nearest_O_Å": 0.971, "next_O_Å": 1.9, "between_those_O_Å": 2.6, "nearest_O's_metals": "Ga at 2.00 Å (5 O), In at 2.30 Å (6 O)", "Bader_charge_e": 0.57}], "trapped_electrons": {"of_the_highest_filled_level": "In with 4 O has 21% (and gains 0.68 e), In with 4 O has 15% (and gains 0.45 e)", "closest_of_those_metals": "In–In at 2.96 Å, against 3.39 in the perfect film"}, "H's_wavenumbers_cm⁻¹": [3604, 856, 799], "film's_change": {"furthest_move": "O by 3.55 Å", "move_over_0.5_Å": "1 O", "bonds_broken": "3 In–O", "bonds_made": "1 In–O and 1 Ga–O"}, "atoms_within_3.5_Å_xyz": "H 0.00 0.00 0.00; O 0.52 -0.10 -0.81; O -0.72 -1.42 1.05; Ga 2.40 0.25 -0.23; O 1.80 0.90 1.44; In 0.58 -2.37 -0.44; In -1.68 1.97 0.13; O -2.60 0.28 -0.98; Ga 0.76 1.56 -2.50; O 2.60 -1.56 -0.31; O -0.96 2.19 -1.92; In -2.70 -1.78 0.33; Ga -0.27 -1.71 2.77; In 0.86 2.85 1.36; O 2.38 1.60 -1.58; O -0.11 0.12 -3.33; Ga -1.86 0.58 -2.81; O -1.64 -2.74 -1.28", "formation_energy_eV": {"r²SCAN": 1.1, "HSE06": 0.95, "DD-PBE0": 0.58, "HISS": 0.78, "HSE06, relaxed": 0.9}, "notes": ["The film doesn't go back once this form is undone, but in r²SCAN stays 1.53 eV over where it began, which could hide a gain of its own."]}, {"hydrogen_is": "a hydroxyl", "hydrogen": [{"nearest_O_Å": 0.989, "next_O_Å": 1.74, "between_those_O_Å": 2.69, "nearest_O's_metals": "Ga at 1.85 Å (4 O), Ga at 1.98 Å (4 O)", "Bader_charge_e": 0.62}], "trapped_electrons": {"of_the_highest_filled_level": "Ga with 3 O has 21% (and gains 0.63 e), Ga with 4 O has 15% (and gains 0.45 e)", "closest_of_those_metals": "Ga–Ga at 2.39 Å, against 2.93 in the perfect film"}, "H's_wavenumbers_cm⁻¹": [3224, 1245, 793], "film's_change": {"furthest_move": "O by 1.33 Å", "move_over_0.5_Å": "1 O", "bonds_broken": "2 Ga–O", "bonds_made": "1 In–O and 1 Ga–O"}, "atoms_within_3.5_Å_xyz": "H 0.00 0.00 0.00; O 0.94 0.30 0.06; O -1.38 -0.96 -0.41; Ga 1.29 0.80 1.81; Ga 1.81 -0.85 -1.30; Ga -0.31 -1.89 -1.71; O -1.99 1.98 0.47; Ga -1.64 -2.07 1.10; In -2.62 0.46 -1.25; O -0.03 0.32 2.94; O 0.00 -2.32 1.90; O -1.08 1.27 -2.55; O 0.69 3.13 -0.90; O 1.68 0.39 -2.91; O -2.66 -0.76 2.05; In -1.92 1.24 2.62", "formation_energy_eV": {"r²SCAN": 1.12, "HSE06": 1.09, "DD-PBE0": 0.73, "HISS": 0.98, "HSE06, relaxed": 1.03}, "notes": ["Here, in r²SCAN, the highest filled level lies over the conduction edge or within 0.3 eV of it, so in a larger cell the band may take its electrons.", "The film doesn't go back once this form is undone, but in r²SCAN stays 0.44 eV over where it began, which could hide a gain of its own."]}], "that_level_with_the_lower_of_H⁻_and_a_hydroxyl_beside_two_trapped_electrons_eV": {"r²SCAN": 1.11, "HSE06": 0.99, "DD-PBE0": 0.61, "HISS": 0.69, "HSE06, relaxed": 0.94}, "methods_agree_on_that_one's_sign": true, "notes": ["The defect was undone at 60 minima of charge +1, and the film gained under 0.05 eV at each."], "run_times": ["rough r²SCAN relaxations of a search, in our DFT code, 180 runs (180 to 181 atoms): 203 to 3,386 s each on 4 vCPUs (AMD EPYC, Intel Xeon).", "r²SCAN single points at the search's sites, with the search for lower states, in our DFT code, 5 runs (181 atoms): 42 to 105 s each on one H200.", "r²SCAN single points at the search's sites, with the search for lower states, in our DFT code (181 atoms): 12 s on one H100.", "r²SCAN relaxation and single point, in our DFT code, 7 runs (180 to 181 atoms): 12 to 19 s each on one H200.", "single points in HSE06, DD-PBE0, HISS, with the search for lower states, in our DFT code, 18 runs (180 to 181 atoms): 37 to 67 s each on one H200.", "HSE06 relaxation and single point, in our DFT code, 7 runs (180 to 181 atoms): 22 to 36 s each on one H200.", "rough r²SCAN relaxations of a search, in our DFT code (180 atoms): 45 s on 8 vCPUs (AMD EPYC).", "single points in r²SCAN, HSE06, DD-PBE0, HISS, with the search for lower states, in our DFT code (180 atoms): 130 s on one H200.", "single points in HSE06, with the search for lower states, in our DFT code (180 atoms): 44 s on one H200.", "the whole cell's rough r²SCAN force constants, by finite differences, in our DFT code, 14 runs (181 atoms): 126 to 176 s each on one H200.", "r²SCAN saddle search and single point, in our DFT code, 11 runs (181 atoms): 14 to 20 s each on one H200.", "HSE06 saddle search and single point, in our DFT code, 11 runs (181 atoms): 30 to 42 s each on one H200.", "the whole cell's rough r²SCAN force constants, by finite differences, in our DFT code, 4 runs (181 atoms): 143 to 171 s each on one H100.", "the molecule H₂ in each method, in our DFT code (2 atoms): 149 s on 8 vCPUs (AMD EPYC).", "r²SCAN saddle search and single point, in our DFT code, 3 runs (181 atoms): 230 to 837 s each on 8 vCPUs (AMD EPYC, Intel Xeon).", "single points in HSE06, DD-PBE0, HISS, with the search for lower states, in our DFT code, 6 runs (181 atoms): 41 to 54 s each on one H100.", "HSE06 saddle search and single point, in our DFT code, 3 runs (181 atoms): 34 to 37 s each on one H100.", "r²SCAN force constants by finite differences, in our DFT code, 6 runs (181 atoms): 11 to 18 s each on one H200.", "r²SCAN relaxation and single point, in our DFT code, 5 runs (180 to 181 atoms): 194 to 659 s each on 8 vCPUs (AMD EPYC, Intel Xeon).", "HSE06 relaxation and single point, in our DFT code, 3 runs (181 atoms): 24 to 36 s each on one H100.", "r²SCAN force constants by finite differences, in our DFT code, 3 runs (181 atoms): 442 to 1,161 s each on 8 vCPUs (AMD EPYC, Intel Xeon)."]}